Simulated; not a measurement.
{"material": "amorphous Y₀.₉Ga₀.₁O₁.₅ on monolayer MoS₂", "family": "amorphous insulators on monolayer channels", "design": {"channel": "MoS2", "host": "Y", "guest": "Ga", "share": 0.1, "nitrogen": 0}, "what": "one periodic stack of partly crystallised Y₀.₉Ga₀.₁O₁.₅ and monolayer MoS₂, with two interfaces", "formula": "Ga4Mo12Y40H8O70S24", "method": "A stack is periodic, with one perfect trigonal prismatic sheet of 12 formula units between the two faces of a film of the insulator. The film was melted and quenched alone by the learned potential PET-MAD, with every mass set to 25 u, and four hydrogens on each face, which extra anions balance (two H₂O in an oxide). Restraints kept it within 21 Å, the anions apart, and each hydrogen on an anion near its face. That potential, with D3's dispersion, laid the sheet on the film and set the stack's height. Then r²SCAN+rVV10 relaxed its atoms for up to about eight steps at Γ, and r²SCAN at one other k-point lined up the sheet and the film's middle by the potentials at their atoms. The insulator's edges are medians over 6 cells of the glass alone, which PET-MAD quenched and r²SCAN relaxed. They are from PBE0 with 1/ε∞ of exact exchange, in one snapshot of PET-MAD's zero-point and 300 K vibrations. The sheet is cut from the 2H crystal, as r²SCAN+rVV10 relaxes that. Its edges are the free sheet's in HSE06, each moved as spin–orbit coupling moves r²SCAN's. The code is our DFT code, but for the crystal, the spin–orbit shifts and the glass's ε∞, which are VASP's.", "check_against_measurements": {"summary": "This method failed its check, against 20 barriers for holes by photoemission on MoS₂ and WS₂ of one or more layers. A change of insulator was 1.31 eV off (root mean square), where 0.5 was allowed and predicting no change gives 1.28. The values were 1.0 eV off, and the worst, one each of TiO₂ and ZnO, 2.5 eV. Three changes of channel on silica were 0.95 eV off, against 0.57. Six conduction edges by internal photoemission were from 0.4 eV too low to 1.4 eV too high. These figures are from before hydrogen was tethered to the anions in the melt. The channel's gap, which the barrier for electrons subtracts, is unchecked, as are the density, the permittivity and the bonds.", "properties": {}}, "caveats": ["The barriers rest on the dipoles of the film's faces, which the potential and the assumed amount of hydrogen set, and the standard errors leave that out. The potential feels no long-range field, and nothing keeps a film unpolarised. So a stack's barriers are for the film's middle, between faces whose own can differ by 2 eV. An insulator that is grown on a sheet may meet it quite differently, and its screening of the sheet's gap isn't included.", "A stack has a gap if r²SCAN gives it over 0.3 eV at its one k-point. The others are averaged in, and the mean is unsound if they are the majority.", "By our own rule, a cell is partly crystallised if its cations' strongest Bragg peak is over half a perfect crystal's. Glassy ones have 0.15 to 0.4 of it, and some lie between.", "The hybrid's gaps of these glasses can miss those of real films by about 2 eV either way. Silica's is 9.9 eV against a measured 8.9 (Afanas'ev and Stesmans, 2000).", "The quick quench leaves defects in some films, such as molecules of water, or silicon with under four anions."], "this_stack": {"electron_barrier_ev": 3.086, "hole_barrier_ev": 0.506, "r2scan_gap_at_one_k_point_ev": 1.485}, "mean_of_all_stacks": {"electron_barrier_ev": 3.301, "hole_barrier_ev": 0.289, "percent_with_a_gap": 100.0}, "partly_crystallised": true, "strongest_bragg_peak_of_the_cations": 0.671, "closest_pair_across_without_hydrogen": {"atoms": "S–O", "angstrom": 2.9}, "hydrogens_on_no_anion": 0, "oxygens_with_two_or_more_hydrogens": 0, "quench_ps": 15.6, "structure_from_learned_potential": {"lattice_angstrom": [[11.0, 0.0, 0.0], [-5.5, 9.526, 0.0], [0.0, 0.0, 23.628]], "sites_fractional": [["Mo", 0.1672, 0.6597, 0.0579], ["S", 0.8352, 0.3267, 0.9909], ["S", 0.8368, 0.3293, 0.1227], ["Mo", 0.3328, 0.9922, 0.0592], ["S", 0.003, 0.6614, 0.9911], ["S", 0.0009, 0.6598, 0.1234], ["Mo", 0.1664, 0.1599, 0.0598], ["S", 0.836, 0.8269, 0.9909], ["S", 0.8323, 0.8246, 0.1223], ["Mo", 0.3333, 0.4934, 0.0586], ["S", 0.0034, 0.1613, 0.9921], ["S", 0.9996, 0.1617, 0.1239], ["Mo", 0.5007, 0.827, 0.0582], ["S", 0.1682, 0.494, 0.9923], ["S", 0.1669, 0.4939, 0.1243], ["Mo", 0.501, 0.3263, 0.0585], ["S", 0.1666, 0.9952, 0.9944], ["S", 0.1654, 0.9916, 0.1251], ["Mo", 0.6674, 0.6598, 0.0566], ["S", 0.3327, 0.3247, 0.9943], ["S", 0.3352, 0.3282, 0.125], ["Mo", 0.8357, 0.9943, 0.0573], ["S", 0.4993, 0.6599, 0.992], ["S", 0.5024, 0.6611, 0.1236], ["Mo", 0.669, 0.1615, 0.0578], ["S", 0.3339, 0.8272, 0.9924], ["S", 0.3338, 0.8253, 0.1244], ["Mo", 0.8367, 0.4943, 0.0566], ["S", 0.4996, 0.1588, 0.9937], ["S", 0.5013, 0.16, 0.1243], ["Mo", 0.0009, 0.8255, 0.0579], ["S", 0.668, 0.4932, 0.9918], ["S", 0.6701, 0.4943, 0.1218], ["Mo", 0.0019, 0.3275, 0.0574], ["S", 0.6679, 0.9942, 0.9924], ["S", 0.6693, 0.9953, 0.1236], ["O", 0.7853, 0.7074, 0.6105], ["Y", 0.794, 0.5188, 0.6411], ["Y", 0.1409, 0.1241, 0.6015], ["Y", 0.8067, 0.885, 0.6612], ["O", 0.2873, 0.6652, 0.6149], ["O", 0.801, 0.496, 0.391], ["O", 0.8548, 0.5448, 0.7378], ["Y", 0.2579, 0.8076, 0.8328], ["O", 0.2517, 0.3555, 0.3014], ["O", 0.2595, 0.9885, 0.8797], ["O", 0.161, 0.3527, 0.6324], ["Y", 0.2071, 0.4566, 0.5426], ["Y", 0.4219, 0.1056, 0.3214], ["O", 0.446, 0.5268, 0.7533], ["O", 0.5436, 0.3423, 0.3359], ["Y", 0.2297, 0.4666, 0.7921], ["Y", 0.773, 0.4798, 0.2945], ["O", 0.2085, 0.252, 0.766], ["O", 0.0282, 0.0311, 0.838], ["O", 0.9697, 0.2383, 0.2793], ["Y", 0.3974, 0.4428, 0.6625], ["O", 0.688, 0.6281, 0.8245], ["O", 0.6807, 0.2607, 0.4467], ["O", 0.8397, 0.8431, 0.7516], ["O", 0.43, 0.2066, 0.7914], ["Y", 0.6126, 0.4443, 0.7737], ["O", 0.8515, 0.3456, 0.6487], ["Y", 0.1954, 0.7942, 0.5734], ["O", 0.9654, 0.3129, 0.5255], ["O", 0.2435, 0.887, 0.7502], ["Y", 0.8404, 0.1729, 0.5943], ["Y", 0.4618, 0.7996, 0.3218], ["Y", 0.2515, 0.1863, 0.8503], ["O", 0.8501, 0.0998, 0.6828], ["O", 0.0019, 0.3658, 0.7593], ["O", 0.1753, 0.2365, 0.5203], ["O", 0.3285, 0.9517, 0.6367], ["Y", 0.9839, 0.1054, 0.7584], ["O", 0.8342, 0.6308, 0.4918], ["O", 0.6523, 0.7566, 0.5089], ["O", 0.0171, 0.733, 0.8212], ["Y", 0.9449, 0.5006, 0.8143], ["O", 0.4429, 0.5389, 0.578], ["Y", 0.3815, 0.465, 0.3836], ["Y", 0.0876, 0.4986, 0.6699], ["O", 0.6114, 0.8652, 0.2535], ["O", 0.5915, 0.4377, 0.6827], ["O", 0.0708, 0.9957, 0.6869], ["Y", 0.8742, 0.4457, 0.4908], ["O", 0.6463, 0.1099, 0.3374], ["Ga", 0.6233, 0.9752, 0.8378], ["O", 0.5851, 0.6793, 0.3575], ["O", 0.4944, 0.3988, 0.4505], ["O", 0.3082, 0.5248, 0.4608], ["O", 0.9272, 0.9223, 0.4454], ["O", 0.3505, 0.8925, 0.2872], ["O", 0.9199, 0.9785, 0.2392], ["O", 0.1221, 0.947, 0.5417], ["Y", 0.6027, 0.5285, 0.5251], ["Y", 0.5183, 0.1672, 0.6048], ["Y", 0.695, 0.8584, 0.4207], ["O", 0.2825, 0.5994, 0.3517], ["O", 0.0987, 0.6004, 0.5094], ["Y", 0.7444, 0.7844, 0.2823], ["O", 0.5769, 0.798, 0.6736], ["Y", 0.8821, 0.8134, 0.8506], ["Y", 0.3234, 0.0967, 0.7136], ["O", 0.9986, 0.5527, 0.2788], ["Y", 0.9262, 0.7263, 0.4064], ["O", 0.6811, 0.8527, 0.8688], ["O", 0.8958, 0.7252, 0.3156], ["Y", 0.6024, 0.7381, 0.7717], ["O", 0.1566, 0.584, 0.8483], ["O", 0.1939, 0.0201, 0.3026], ["Y", 0.3914, 0.8352, 0.6964], ["O", 0.9055, 0.0134, 0.5819], ["Y", 0.2657, 0.6947, 0.4384], ["O", 0.9544, 0.3266, 0.4002], ["Y", 0.0627, 0.1128, 0.3155], ["Ga", 0.549, 0.201, 0.8468], ["Ga", 0.6119, 0.3611, 0.4078], ["O", 0.8273, 0.9755, 0.3421], ["Y", 0.8902, 0.8355, 0.5319], ["Y", 0.7606, 0.2162, 0.7297], ["Y", 0.5243, 0.0334, 0.4752], ["O", 0.1252, 0.752, 0.388], ["O", 0.3514, 0.228, 0.6388], ["O", 0.4934, 0.3142, 0.885], ["Y", 0.9982, 0.179, 0.4577], ["O", 0.4888, 0.8575, 0.412], ["O", 0.5437, 0.1147, 0.7004], ["O", 0.2461, 0.3767, 0.8747], ["O", 0.4203, 0.1266, 0.5253], ["O", 0.7196, 0.3231, 0.8136], ["O", 0.7574, 0.0693, 0.453], ["O", 0.6934, 0.396, 0.5621], ["O", 0.7722, 0.0729, 0.7934], ["O", 0.6725, 0.5723, 0.2415], ["O", 0.5309, 0.043, 0.8775], ["O", 0.6202, 0.0423, 0.5718], ["O", 0.4716, 0.8359, 0.7943], ["O", 0.3936, 0.0771, 0.4109], ["Ga", 0.7667, 0.1915, 0.3955], ["Y", 0.7573, 0.0907, 0.2628], ["Y", 0.2705, 0.1275, 0.4681], ["O", 0.6843, 0.2603, 0.2452], ["O", 0.0335, 0.6692, 0.6451], ["Y", 0.5069, 0.7765, 0.5722], ["Y", 0.1252, 0.7908, 0.2961], ["O", 0.3751, 0.8257, 0.5166], ["O", 0.2379, 0.6285, 0.7322], ["O", 0.1721, 0.2164, 0.4006], ["Y", 0.0197, 0.7807, 0.7248], ["Y", 0.0762, 0.4338, 0.3202], ["H", 0.2874, 0.3815, 0.2636], ["H", 0.5833, 0.5131, 0.224], ["H", 0.6754, 0.2757, 0.2057], ["H", 0.9616, 0.9853, 0.2029], ["H", 0.2358, 0.4204, 0.9081], ["H", 0.3305, 0.0128, 0.9084], ["H", 0.5417, 0.3667, 0.9182], ["H", 0.617, 0.7852, 0.8959]]}, "structure_after_r2scan": {"lattice_angstrom": [[11.0, 0.0, 0.0], [-5.5, 9.526, 0.0], [0.0, 0.0, 23.628]], "sites_fractional": [["Mo", 0.1391, 0.6311, 0.0635], ["S", 0.8055, 0.298, 0.9968], ["S", 0.8073, 0.2972, 0.1292], ["Mo", 0.3045, 0.9631, 0.0636], ["S", 0.9723, 0.6312, 0.9975], ["S", 0.9724, 0.6307, 0.1303], ["Mo", 0.1371, 0.1301, 0.0643], ["S", 0.8051, 0.797, 0.9973], ["S", 0.803, 0.7972, 0.1298], ["Mo", 0.3052, 0.4642, 0.0639], ["S", 0.9723, 0.1305, 0.9969], ["S", 0.9706, 0.1315, 0.1297], ["Mo", 0.4723, 0.7982, 0.064], ["S", 0.1396, 0.4647, 0.9974], ["S", 0.1382, 0.4639, 0.1298], ["Mo", 0.4708, 0.2961, 0.0639], ["S", 0.1363, 0.9631, 0.9983], ["S", 0.1385, 0.963, 0.1298], ["Mo", 0.6378, 0.6311, 0.0641], ["S", 0.3042, 0.2958, 0.9982], ["S", 0.3047, 0.2973, 0.1304], ["Mo", 0.8052, 0.9648, 0.0633], ["S", 0.4718, 0.6312, 0.9976], ["S", 0.4716, 0.6312, 0.1304], ["Mo", 0.6386, 0.1312, 0.063], ["S", 0.3059, 0.7978, 0.9971], ["S", 0.3051, 0.797, 0.1301], ["Mo", 0.8067, 0.4643, 0.0638], ["S", 0.471, 0.1305, 0.998], ["S", 0.4707, 0.1291, 0.1296], ["Mo", 0.9706, 0.7965, 0.0642], ["S", 0.64, 0.4657, 0.9994], ["S", 0.6381, 0.4624, 0.1292], ["Mo", 0.9727, 0.2975, 0.0629], ["S", 0.6382, 0.9646, 0.9974], ["S", 0.6396, 0.9666, 0.1295], ["O", 0.769, 0.7108, 0.6079], ["Y", 0.7903, 0.531, 0.6406], ["Y", 0.1604, 0.0943, 0.5944], ["Y", 0.8227, 0.8993, 0.6597], ["O", 0.3102, 0.705, 0.625], ["O", 0.7996, 0.4868, 0.3914], ["O", 0.8623, 0.5619, 0.7327], ["Y", 0.2607, 0.816, 0.8285], ["O", 0.2594, 0.3578, 0.2969], ["O", 0.2801, 0.9985, 0.882], ["O", 0.1699, 0.3865, 0.6305], ["Y", 0.2096, 0.4456, 0.5369], ["Y", 0.4435, 0.1256, 0.3132], ["O", 0.4271, 0.5631, 0.7428], ["O", 0.5426, 0.3637, 0.3367], ["Y", 0.2359, 0.475, 0.792], ["Y", 0.7774, 0.4852, 0.2985], ["O", 0.2351, 0.2628, 0.7609], ["O", 0.0454, 0.0478, 0.834], ["O", 0.9793, 0.2403, 0.2673], ["Y", 0.3927, 0.4516, 0.6593], ["O", 0.6804, 0.6434, 0.8194], ["O", 0.7, 0.2716, 0.4565], ["O", 0.8485, 0.8616, 0.7498], ["O", 0.4601, 0.2303, 0.7925], ["Y", 0.6372, 0.4629, 0.7725], ["O", 0.8606, 0.3602, 0.6432], ["Y", 0.2081, 0.802, 0.5685], ["O", 0.9713, 0.3078, 0.5203], ["O", 0.2666, 0.9332, 0.7529], ["Y", 0.8552, 0.1795, 0.5922], ["Y", 0.4604, 0.7909, 0.3165], ["Y", 0.269, 0.1912, 0.8478], ["O", 0.8636, 0.1141, 0.6802], ["O", 0.0184, 0.3715, 0.7544], ["O", 0.1841, 0.23, 0.5184], ["O", 0.3084, 0.9679, 0.637], ["Y", 0.002, 0.1236, 0.754], ["O", 0.8315, 0.6267, 0.494], ["O", 0.6515, 0.7596, 0.5041], ["O", 0.0273, 0.747, 0.8171], ["Y", 0.9708, 0.522, 0.8047], ["O", 0.4415, 0.5494, 0.5758], ["Y", 0.3985, 0.4675, 0.3769], ["Y", 0.0935, 0.5205, 0.6667], ["O", 0.626, 0.877, 0.2519], ["O", 0.5888, 0.4494, 0.6858], ["O", 0.0767, 0.0064, 0.6841], ["Y", 0.8745, 0.4498, 0.5035], ["O", 0.6779, 0.1646, 0.34], ["Ga", 0.6365, 0.9928, 0.8374], ["O", 0.5902, 0.6849, 0.3521], ["O", 0.492, 0.3886, 0.451], ["O", 0.3212, 0.521, 0.4559], ["O", 0.92, 0.9127, 0.4411], ["O", 0.3629, 0.903, 0.287], ["O", 0.9551, 0.9611, 0.2382], ["O", 0.1101, 0.9225, 0.5362], ["Y", 0.5976, 0.5334, 0.5227], ["Y", 0.5234, 0.1752, 0.6006], ["Y", 0.6976, 0.8597, 0.4165], ["O", 0.2866, 0.596, 0.348], ["O", 0.1102, 0.5971, 0.5103], ["Y", 0.7603, 0.7942, 0.2802], ["O", 0.5939, 0.8286, 0.6729], ["Y", 0.8883, 0.8285, 0.8388], ["Y", 0.3412, 0.1348, 0.7137], ["O", 0.0044, 0.5595, 0.2798], ["Y", 0.9331, 0.7189, 0.4101], ["O", 0.6971, 0.8728, 0.8679], ["O", 0.9014, 0.7278, 0.3205], ["Y", 0.6052, 0.7593, 0.7649], ["O", 0.1693, 0.591, 0.8502], ["O", 0.2132, 0.0345, 0.3009], ["Y", 0.3995, 0.8677, 0.6952], ["O", 0.9225, 0.0209, 0.5795], ["Y", 0.2751, 0.6892, 0.4368], ["O", 0.9782, 0.3196, 0.3936], ["Y", 0.0738, 0.1194, 0.312], ["Ga", 0.5782, 0.2264, 0.8486], ["Ga", 0.6055, 0.3387, 0.4078], ["O", 0.8343, 0.9908, 0.3361], ["Y", 0.8828, 0.8337, 0.5296], ["Y", 0.7704, 0.2252, 0.7249], ["Y", 0.5345, 0.0321, 0.4739], ["O", 0.1399, 0.7617, 0.3901], ["O", 0.362, 0.2451, 0.6322], ["O", 0.5029, 0.317, 0.8908], ["Y", 0.0036, 0.1676, 0.455], ["O", 0.4922, 0.864, 0.405], ["O", 0.5511, 0.1237, 0.694], ["O", 0.2532, 0.3767, 0.8719], ["O", 0.4052, 0.1005, 0.5244], ["O", 0.7449, 0.3472, 0.8121], ["O", 0.7633, 0.0695, 0.4498], ["O", 0.6806, 0.3988, 0.5645], ["O", 0.7794, 0.0836, 0.7889], ["O", 0.6776, 0.5772, 0.2426], ["O", 0.5676, 0.0754, 0.8826], ["O", 0.63, 0.0523, 0.5695], ["O", 0.4785, 0.8555, 0.7946], ["O", 0.447, 0.1285, 0.4062], ["Ga", 0.7883, 0.2165, 0.4018], ["Y", 0.7605, 0.1021, 0.2697], ["Y", 0.3016, 0.1593, 0.4604], ["O", 0.6511, 0.2526, 0.2465], ["O", 0.0301, 0.6779, 0.6351], ["Y", 0.518, 0.7844, 0.575], ["Y", 0.1357, 0.8027, 0.3], ["O", 0.3885, 0.8221, 0.5141], ["O", 0.1877, 0.6657, 0.7391], ["O", 0.1781, 0.2081, 0.3973], ["Y", 0.0554, 0.7969, 0.7174], ["Y", 0.0832, 0.4333, 0.3144], ["H", 0.2905, 0.3765, 0.2582], ["H", 0.5782, 0.5118, 0.2422], ["H", 0.6318, 0.2674, 0.2081], ["H", 0.0185, 0.9634, 0.2097], ["H", 0.2347, 0.4175, 0.9045], ["H", 0.3636, 0.0253, 0.9043], ["H", 0.5535, 0.3801, 0.9213], ["H", 0.6277, 0.7931, 0.8891]]}, "definitions": "The barrier for holes is the channel's valence edge less the insulator's, and that for electrons is the insulator's conduction edge less the channel's. By our own rule, the glass's valence edge passes over one filled level for every 20 anions, which in oxides usually puts it 0.2 to 0.7 eV under the highest, and with nitrogen can put it further. Its conduction edge passes over up to as many empty levels that are spread over fewer than ten atoms.", "run_times": ["r²SCAN and HSE06 on the channel in our DFT code, 2 runs (3 to 12 atoms): 8 to 30 s each on 16 vCPUs (AMD EPYC, Intel Xeon).", "melt, quench and vibrations of the glass with PET-MAD, 6 runs (100 atoms): 735 to 2,559 s each on 4 vCPUs (AMD EPYC, Intel Xeon).", "r²SCAN relaxation of the glass in our DFT code, 6 runs (100 atoms): 115 to 402 s each on 16 vCPUs (AMD EPYC, Intel Xeon).", "levels of the glass in our DFT code, once with HSE06 and twice with dielectric-dependent PBE0, 6 runs (100 atoms): 218 to 368 s each on 16 vCPUs (AMD EPYC).", "melt and quench of the film with PET-MAD, 16 runs (122 atoms): 1,410 to 2,651 s each on 4 vCPUs (AMD EPYC).", "relaxation of the sheet on the film with PET-MAD and D3, 16 runs (158 atoms): 392 to 1,080 s each on 4 vCPUs (AMD EPYC).", "r²SCAN+rVV10 relaxation of the stack in our DFT code, 16 runs (158 atoms): 68 to 136 s each on 16 vCPUs (AMD EPYC, Intel Xeon)."]}